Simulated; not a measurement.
{"conductor": "Al (fcc)", "space_group": "Fm-3m (225)", "shape": "a free-standing wire along [100]", "atoms_in_the_bare_cut's_repeat": "Al21", "nominal_diameter_nm_at_r²SCAN's_lattice": 1.03, "series": ["The wires of Al (fcc) along [100]"], "about": "The ballistic conductance counts the channels that are open along the current, with the atoms at rest. It's the most that this perfect periodic structure could pass, with ideal contacts, and isn't a resistivity: a real line conducts far less once it's longer than a mean free path, and roughness can scatter its surface's states most.", "method": "Plane-wave PAW DFT in VASP, in r²SCAN, PBEsol and RPBE, at 450 eV, with the datasets Al, about 11 Å of vacuum and no dipole correction. The structure is r²SCAN's, and in PBEsol and RPBE it's scaled evenly to that method's own bulk volume, without being relaxed again. The self-consistent run, which gives the work function, has a Gaussian smearing of 0.06 eV, and k-points that span 60 Å or more. In its fixed potential we took the bands and their slopes at 46 k-points in r²SCAN, on a mesh that is 3 times as fine near the Fermi level. Our own script then continued each level linearly across its cell of that mesh, found the chemical potential at 300 K, and averaged the number of open channels over the electrons' energies. The bulk's values are calculated likewise, along the same direction. The nominal diameter and cross-section are those of a cylinder that holds the conductor's atoms at the bulk's mean volume for an atom. The excess energy is at 0 K, over as much of the bulk crystal as its atoms make. 1 fΩ m² is 10⁻¹⁵ Ω m², and one quantum is 77.5 µS.", "structure_found_by": "Of the round cuts of about this diameter through the crystal, we took the one that breaks the fewest bonds for its girth, by a count of bonds and not by DFT. It keeps r²SCAN's bulk lattice along its axis, in the shortest repeat. PBEsol relaxed all its atoms, both as cut and from a shaken start with no symmetry. The shaken one ended no lower, to within 7 meV, so r²SCAN then relaxed the other. Longer repeats and other packings weren't searched, so it needn't be the lowest form, and a real wire might reconstruct or break up. r²SCAN's relaxation has 0.1 eV of smearing, and k-points that span 40 Å or more. With those it also tried a start with parallel moments and one with mixed signs. No moment of 0.1 μB stayed that lowers the cell by 3 meV, so the final runs start with no spin. r²SCAN was also searched again with its final run's settings, from parallel and mixed moments, and the lowest settled state is taken if it's over 3 meV lower, in that method alone and with no further relaxation.", "tests": "Our sums gave free electrons' exact conductance within 1% in one, two and three dimensions, but they can miscount at a node or a small gap, usually upwards, unless the mesh there is very fine. Several metals' bulk conductances are within about 1% of those that a second code, our DFT code, gave by another method, and CoSi's and CuAl2's within 3%. A finer mesh moved most tested bulks' by at most about 1%. In six wires, of Cu, Ru, Mo, NiAl, CoSi and NbAs, a cutoff of 600 eV, 5 Å more vacuum or denser k-points in the self-consistent run moved r²SCAN's conductance by at most 1.3%, its excess energy by 0.2% and its work function by 0.09 eV (2%). Two other settings matter more. ", "lab_check": "The conductance hasn't been checked against measurements. The work functions missed our check, on 24 clean faces of ten elements, in films of 1.5 nm or more, against Derry, Kern and Worth's recommended values (as arXiv:1902.07811 quotes them). On average r²SCAN's were 0.28 eV (5.9%) off, PBEsol's 0.20 eV (4.2%) and RPBE's 0.41 eV (8.7%), mostly too low, where our mark was 5%. Their changes between faces were 38 to 43% off, against a mark of 35%, though about 89% had the right sign.", "results": {"r²SCAN": {"ballistic_conductance_along": {"[100]": {"in_quanta_of_2e2_over_h": 15.6, "per_area_of_the_cross_section_per_fOhm_m2": 1.45, "the_bulk's_per_fOhm_m2": 1.48, "over_the_bulk's": 0.982, "quanta_with_the_chemical_potential_shifted_by_eV": {"-0.2": 17.2, "-0.1": 16.0, "+0.1": 13.4, "+0.2": 12.7}, "conductivity_over_the_bulk's_if_all_states_had_one_lifetime": 0.751}}, "density_of_states_at_the_chemical_potential_per_eV_and_atom_of_the_conductor": 0.664, "the_bulk's_density_of_states": 0.375, "work_function_eV": 4.18, "excess_energy_eV_per_atom": 0.486, "excess_energy_per_nominal_surface_J_m2": 1.26}, "PBEsol": {"lengths_scaled_by": 1.0072, "ballistic_conductance_along": {"[100]": {"in_quanta_of_2e2_over_h": 15.8, "per_area_of_the_cross_section_per_fOhm_m2": 1.45, "the_bulk's_per_fOhm_m2": 1.55, "over_the_bulk's": 0.936, "quanta_with_the_chemical_potential_shifted_by_eV": {"-0.2": 17.7, "-0.1": 16.8, "+0.1": 14.9, "+0.2": 14.8}, "conductivity_over_the_bulk's_if_all_states_had_one_lifetime": 0.711}}, "density_of_states_at_the_chemical_potential_per_eV_and_atom_of_the_conductor": 0.762, "the_bulk's_density_of_states": 0.405, "work_function_eV": 4.16, "excess_energy_eV_per_atom": 0.5, "excess_energy_per_nominal_surface_J_m2": 1.28}, "RPBE": {"lengths_scaled_by": 1.0187, "ballistic_conductance_along": {"[100]": {"in_quanta_of_2e2_over_h": 16.0, "per_area_of_the_cross_section_per_fOhm_m2": 1.43, "the_bulk's_per_fOhm_m2": 1.53, "over_the_bulk's": 0.938, "quanta_with_the_chemical_potential_shifted_by_eV": {"-0.2": 17.5, "-0.1": 17.0, "+0.1": 14.9, "+0.2": 14.5}, "conductivity_over_the_bulk's_if_all_states_had_one_lifetime": 0.684}}, "density_of_states_at_the_chemical_potential_per_eV_and_atom_of_the_conductor": 0.79, "the_bulk's_density_of_states": 0.411, "work_function_eV": 4.08, "excess_energy_eV_per_atom": 0.407, "excess_energy_per_nominal_surface_J_m2": 1.02}}, "agreement_on_the_conductance_per_area": {"[100]": {"range_across_methods_as_percent_of_their_mean": 1, "it_is": "within 3% of the bulk's in at least one method"}}, "inside_the_wire": {"about": "In r²SCAN. The shares of the conductance along [100] weigh each state by its projections on the atoms' spheres, which favour d orbitals.", "a_bond_joins_atoms_of_the_ideal_cut_within_A": 3.38, "percent_of_the_bulk's_bonds_lost": 27, "mean_change_in_a_bond's_length_percent": -1.1, "widest_distance_across_between_nuclei_A": 8.7, "percent_of_atoms_that_lost_a_bond": 76, "percent_of_the_conductance_on_those": 76}, "structure_in_r²SCAN": {"repeat_A": [[3.9884, 0.0, 0.0]], "currents'_directions": {"[100]": [1.0, 0.0, 0.0]}, "atoms_A": [["Al", 0.0, 4.975, 8.617], ["Al", 1.994, 6.349, 7.244], ["Al", 1.994, 6.349, 9.99], ["Al", 1.994, 3.601, 7.244], ["Al", 1.994, 3.601, 9.99], ["Al", 0.0, 7.751, 8.617], ["Al", 0.0, 4.975, 5.842], ["Al", 0.0, 4.975, 11.392], ["Al", 0.0, 2.199, 8.617], ["Al", 0.0, 7.821, 5.772], ["Al", 0.0, 7.821, 11.462], ["Al", 0.0, 2.129, 5.772], ["Al", 0.0, 2.129, 11.462], ["Al", 1.994, 9.091, 7.249], ["Al", 1.994, 6.343, 4.502], ["Al", 1.994, 9.091, 9.985], ["Al", 1.994, 3.607, 4.502], ["Al", 1.994, 6.343, 12.732], ["Al", 1.994, 0.859, 7.249], ["Al", 1.994, 3.607, 12.732], ["Al", 1.994, 0.859, 9.985]]}, "run_times": ["r²SCAN relaxation of a bulk crystal, in VASP, 2 runs (1 atoms): 12 to 28 s each on 16 vCPUs (AMD EPYC).", "r²SCAN bands of a bulk crystal, in VASP (1 atoms): 173 s on 16 vCPUs (AMD EPYC).", "PBEsol relaxation of a bulk crystal, in VASP, 2 runs (1 atoms): 6 to 7 s each on 16 vCPUs (AMD EPYC).", "PBEsol bands of a bulk crystal, in VASP (1 atoms): 65 s on 16 vCPUs (AMD EPYC).", "RPBE relaxation of a bulk crystal, in VASP, 2 runs (1 atoms): 6 to 8 s each on 16 vCPUs (AMD EPYC).", "RPBE bands of a bulk crystal, in VASP (1 atoms): 56 s on 16 vCPUs (AMD EPYC).", "PBEsol relaxation of a wire, in VASP, 2 runs (21 atoms): 65 to 78 s each on 32 vCPUs (AMD EPYC, Intel Xeon).", "r²SCAN relaxation of a wire, in VASP (21 atoms): 148 s on 32 vCPUs (AMD EPYC).", "r²SCAN single point of a wire, in VASP, 4 runs (21 atoms): 196 to 321 s each on 32 vCPUs (AMD EPYC, Intel Xeon).", "r²SCAN bands of a wire, in VASP (21 atoms): 435 s on 32 vCPUs (AMD EPYC).", "r²SCAN single point of a bulk crystal, in VASP (1 atoms): 42 s on 16 vCPUs (AMD EPYC).", "PBEsol bands of a wire, in VASP (21 atoms): 266 s on 32 vCPUs (AMD EPYC).", "PBEsol single point of a bulk crystal, in VASP (1 atoms): 12 s on 16 vCPUs (AMD EPYC).", "RPBE bands of a wire, in VASP (21 atoms): 182 s on 32 vCPUs (AMD EPYC).", "RPBE single point of a bulk crystal, in VASP (1 atoms): 36 s on 16 vCPUs (Intel Xeon)."]}